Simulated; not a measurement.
{"material": "amorphous HfO₂", "defect": "Te in place of Hf", "method": "These results are calculated by density functional theory, in the hybrid HSE06 unless a key names another functional. The film is modelled by 6 periodic cells, with no surface, which were chosen from 12 for a low energy and a wide gap. First the learned potential PET-MAD-S 1.6 quenched them from the melt at about 70 K/ps, with springs to keep hot anions from pairing. r²SCAN then aged each by keeping whichever of over 100 local disturbances lowered it, and r²SCAN+rVV10 relaxed it to zero stress. Plain r²SCAN then relaxed its atoms once more. Each site is a random Hf atom of a cell. The film only relaxes about the defect, and isn't melted or annealed with it, so an impurity that was there during growth may be bonded otherwise. Our plane-wave PAW DFT code relaxed each charge at fixed volume and spin, first in r²SCAN (500 eV) from distorted starts and from the neighbouring charges' structures, and then in HSE06 (450 eV) from the best of those, at Γ. Spin–orbit coupling and zero-point motion are left out. Charged cells have Kumagai and Oba's correction, and vertical levels that of Gake et al., both in our own code, with the film's dielectric constants from perturbation theory in r²SCAN, at Γ in one to three of its cells.", "known_error": "In our tests, mostly on vacancies, H and main-group guests in oxides and nitrides, a site's thermodynamic level in HSE06 moved by 0.05 eV in VASP at the same structures (root mean square), by 0.2 in a cell four times as large, and by 0.2 with 60% more starts, which moved a mean of six sites by 0.1. Most hardly moved, and a few by 1 eV or more. Those starts moved HSE06's vertical levels by 0.4 eV, and formation energies in both HSE06 and r²SCAN by 0.2, apart from two sites in Si₃N₄. Where we compared them, HSE06's gaps of such cells lay from about 1.5 eV under measured ones (SiO₂ and AlN) to about 1 over (Nb₂O₅), so whether a level near an edge is in a real film's gap isn't settled.", "check_against_measurements": "In HSE06, eleven vertical levels in amorphous oxides were 0.9 eV from measured absorption, photoemission and detrapping energies (root mean square), which misses our bar of 0.6, though an absorption also has the attraction that these leave out. The error in a change was 1.2 eV, against 2.1 for predicting none. HSE06's thermodynamic levels in two silicate glasses failed against redox potentials in melts: under 80% of pairs were in order, and changes were worse than predicting none. A melt compensates each charge and these cells don't, and the errors follow the defect's charge, by about 1 eV for each unit.", "definitions": "A level is the Fermi level at which two relaxed charges are equal in energy, whatever barrier lies between them. A vertical level keeps the atoms of its first charge, and has no attraction between electron and hole. Each method's edges are its own highest filled and lowest empty levels of the same cell with nothing added. They can be tail states, and they and the film's own traps can lie on the miscoordinated atoms that a fast quench leaves. U is the level at which a charge gains an electron less that at which it loses one. It is given only at sites where every carrier is on or beside the defect, and the spin on the Te changes in both steps with no bond between anions made or broken, so its mean needn't be the difference of the mean levels. A carrier counts as spread if under about half of it lies in a sphere of 15 atoms' volume. So small a cell can't hold a shallow, hydrogen-like state. A state with no unpaired electron is spin-restricted. Each method has its own state of each charge, which is the lowest that it found, except that one with a spread carrier has to be 0.7 eV lower to count, and one with a carrier trapped elsewhere 0.5 eV. Charges that weren't tried can be lower, as the film itself can trap further carriers. A bond is any contact within 0.45 Å of the covalent radii's sum that no third atom bridges at over 80°. Formation energies have the Fermi level at the method's own valence edge, and exchange atoms with trigonal Te and hcp Hf. They leave out what the glass itself gained, where undoing the defect shows a gain. If the Te held all the change, its formal valence would be the charge plus 4. An atom's spin or share is that in its Voronoi cell.", "charges_tried": ["+2", "+1", "0", "−1"], "site": "3 of 6", "place_angstrom": [10.41, 8.07, 0.11], "bonds_of_the_Hf_that_was_there_in_r2scan": "O at 2.04, O at 2.04, O at 2.08, O at 2.16, O at 2.19, O at 2.20, O at 2.22 Å", "the_host_cells_atoms_by_number_of_bonds_in_r2scan": {"Hf": {"5": 1, "6": 13, "7": 21, "8": 1}, "O": {"2": 1, "3": 49, "4": 21, "5": 1}}, "structure_before_relaxing_made_from_the_r2scan_host": {"lattice_angstrom": [[10.938, -0.028, -0.03], [-0.025, 11.198, -0.152], [-0.032, -0.155, 10.97]], "positions_angstrom": {"Hf1": [6.68, 6.66, 3.52], "Hf2": [5.98, 1.16, 1.39], "Hf3": [10.53, 9.28, 6.73], "Hf4": [8.79, 0.35, 9.76], "Hf5": [5.12, 8.15, 1.07], "Hf6": [5.06, 5.29, 9.14], "Hf7": [2.03, 9.23, 1.51], "Hf8": [10.78, 1.2, 7.3], "Hf9": [0.88, 11.02, 4.26], "Hf10": [2.1, 4.07, 8.31], "Hf11": [7.64, 8.37, 9.2], "Hf12": [6.44, 10.15, 6.79], "Hf13": [2.28, 2.23, 1.56], "Hf14": [1.04, 5.84, 5.53], "Hf15": [5.57, 2.1, 8.78], "Hf16": [10.15, 6.3, 8.27], "Hf17": [4.31, 5.18, 5.21], "Hf18": [4.87, 4.41, 1.29], "Hf19": [6.79, 6.37, 6.71], "Hf20": [10.22, 4.42, 2.96], "Hf21": [9.7, 7.99, 3.35], "Hf22": [2.2, 5.89, 10.92], "Hf23": [1.15, -0.02, 10.28], "Hf24": [4.48, 10.11, 9.85], "Hf25": [7.17, 3.62, 3.73], "Hf26": [3.73, 8.35, 4.34], "Hf27": [1.99, 2.65, 5.27], "Hf28": [8.8, 1.16, 4.87], "Hf29": [8.14, 5.59, 0.51], "Hf30": [3.17, 10.43, 6.83], "Hf31": [6.45, 10.24, 3.34], "Hf32": [9.12, 10.87, 1.59], "Hf33": [5.0, 1.33, 5.14], "Hf34": [8.44, 3.49, 8.12], "Hf35": [10.64, 3.07, 10.77], "O36": [4.13, 3.11, 4.81], "O37": [10.12, 0.3, 3.44], "O38": [2.72, 10.81, 8.86], "O39": [5.93, 8.7, 10.24], "O40": [3.45, 8.84, 10.97], "O41": [2.77, 8.72, 6.07], "O42": [6.44, 3.84, 8.11], "O43": [6.55, 6.6, 8.76], "O44": [6.88, 2.2, 5.1], "O45": [9.47, 10.98, 6.2], "O46": [2.85, 4.48, 1.15], "O47": [9.28, 4.02, 1.08], "O48": [10.67, 6.25, 3.95], "O49": [9.57, 6.83, 1.56], "O50": [7.49, 10.39, 8.51], "O51": [5.23, 0.78, 10.31], "O52": [7.72, 0.53, 11.42], "O53": [2.3, 9.81, 3.5], "O54": [0.19, 7.32, 6.65], "O55": [2.79, 6.46, 4.64], "O56": [10.61, 10.83, 8.56], "O57": [3.47, 7.97, 2.3], "O58": [5.57, 10.28, 1.34], "O59": [8.95, 9.64, -0.3], "O60": [5.37, 0.91, 7.2], "O61": [8.14, 7.46, 4.57], "O62": [7.1, 8.33, 7.02], "O63": [10.7, 9.17, 4.68], "O64": [1.09, 4.36, 10.06], "O65": [9.1, 3.02, 3.86], "O66": [0.47, 6.8, 9.77], "O67": [8.19, 9.33, 2.62], "O68": [4.89, 10.07, 5.2], "O69": [5.29, 7.09, 5.11], "O70": [1.27, 7.32, 1.15], "O71": [0.41, 4.92, 7.39], "O72": [1.51, 1.97, 10.61], "O73": [8.54, 5.43, 7.22], "O74": [4.37, 6.29, 0.14], "O75": [7.69, 0.67, 2.88], "O76": [10.01, 2.09, 9.04], "O77": [4.01, 3.38, 8.98], "O78": [9.32, 4.5, 9.63], "O79": [0.77, 4.07, 4.46], "O80": [5.13, 5.16, 3.13], "O81": [9.46, 8.28, 8.15], "O82": [4.26, 2.41, 1.27], "O83": [7.54, 1.86, 9.11], "O84": [6.68, 6.8, 1.4], "O85": [0.9, 9.48, -0.3], "O86": [7.26, 10.9, 5.1], "O87": [6.61, 5.03, 5.09], "O88": [9.15, 2.34, 6.62], "O89": [2.61, 4.49, 6.27], "O90": [5.66, 8.41, 3.12], "O91": [1.95, 1.58, 3.46], "O92": [3.05, 0.81, 5.67], "O93": [2.23, 11.33, 0.97], "O94": [5.2, 0.71, 3.31], "O95": [0.23, 1.56, 5.35], "O96": [3.02, 5.78, 8.99], "O97": [1.09, 10.68, 6.47], "O98": [4.92, 5.58, 7.08], "O99": [10.31, 0.84, 0.31], "O100": [0.56, 3.38, 1.78], "O101": [10.72, 9.29, 1.93], "O102": [6.3, 4.62, -0.23], "O103": [8.11, 5.24, 2.87], "O104": [4.79, 9.66, 7.92], "O105": [6.48, 3.09, 1.97], "O106": [8.74, 6.89, 10.13], "O107": [1.59, 2.31, 7.4], "Te108": [10.41, 8.07, 0.11]}}, "gap_in_hse06_ev": 5.76, "gap_in_r2scan_ev": 4.62, "levels": [{"charges": "+2/+1", "above_valence_edge_in_hse06_ev": 2.88, "below_conduction_edge_in_hse06_ev": 2.88, "above_valence_edge_in_r2scan_ev": 2.02}, {"charges": "+1/0", "above_valence_edge_in_hse06_ev": 2.09, "below_conduction_edge_in_hse06_ev": 3.67, "above_valence_edge_in_r2scan_ev": 1.4}, {"charges": "0/−1", "above_valence_edge_in_hse06_ev": 4.44, "below_conduction_edge_in_hse06_ev": 1.32, "above_valence_edge_in_r2scan_ev": 3.5}, {"charges": "+2/0", "above_valence_edge_in_hse06_ev": 2.48, "below_conduction_edge_in_hse06_ev": 3.27, "above_valence_edge_in_r2scan_ev": 1.71}], "vertical_levels": [{"from_charge": "+2", "to_charge": "+1", "above_valence_edge_in_hse06_ev": 4.37, "below_conduction_edge_in_hse06_ev": 1.39}, {"from_charge": "+1", "to_charge": "+2", "above_valence_edge_in_hse06_ev": 1.23, "below_conduction_edge_in_hse06_ev": 4.52}, {"from_charge": "+1", "to_charge": "0", "above_valence_edge_in_hse06_ev": 3.29, "below_conduction_edge_in_hse06_ev": 2.47}, {"from_charge": "0", "to_charge": "+1", "above_valence_edge_in_hse06_ev": 0.99, "below_conduction_edge_in_hse06_ev": 4.77}, {"from_charge": "−1", "to_charge": "0", "above_valence_edge_in_hse06_ev": 3.05, "below_conduction_edge_in_hse06_ev": 2.7}], "u_by_charge_in_hse06_ev": {"+1": -0.79, "0": 2.35}, "states_in_hse06": [{"charge": "+2", "unpaired_electrons": 0, "lowest_of_the_charges_tried_at_fermi_levels": "below 2.48 eV", "formation_energy_in_r2scan_ev": 5.56, "correction_included_in_hse06_ev": 0.2, "bonds_of_the_added_Te": "O at 1.91, O at 1.91, O at 1.92, O at 1.97, O at 2.04, O at 2.05, O at 2.20 Å", "unpaired_electrons_tried_in_either_method": [0], "starts": {"HSE06": 1, "r²SCAN": 7}, "largest_force_ev_per_angstrom": 0.024, "relaxed_positions_of_atoms_that_moved_over_0.15_angstrom": {"O52": [7.7, 0.33, 11.4], "O59": [9.08, 9.42, -0.18], "O66": [0.33, 6.88, 9.87]}}, {"charge": "+1", "unpaired_electrons": 1, "carriers": "on or beside the defect", "formation_energy_in_r2scan_ev": 7.58, "correction_included_in_hse06_ev": 0.03, "bonds_of_the_added_Te": "O at 1.97, O at 1.97, O at 2.00, O at 2.01, O at 2.10, O at 2.35, O at 2.41 Å", "atoms_with_most_spin": [{"atom": "Te108", "spin": 0.25}, {"atom": "O59", "spin": 0.17, "from_the_added_atom_angstrom": 2.4, "bonds": "Hf at 2.22, Hf at 2.23, Hf at 2.27, Te at 2.41 Å"}, {"atom": "O49", "spin": 0.13, "from_the_added_atom_angstrom": 2.0, "bonds": "Te at 2.00, Hf at 2.21, Hf at 2.24 Å"}, {"atom": "O66", "spin": 0.12, "from_the_added_atom_angstrom": 2.0, "bonds": "Te at 1.97, Hf at 2.05, Hf at 2.32 Å"}], "unpaired_electrons_tried_in_either_method": [1], "starts": {"HSE06": 1, "r²SCAN": 13}, "largest_force_ev_per_angstrom": 0.024, "relaxed_positions_of_atoms_that_moved_over_0.15_angstrom": {"Te108": [10.54, 8.05, 0.2]}}, {"charge": "0", "unpaired_electrons": 0, "carriers": "on or beside the defect", "lowest_of_the_charges_tried_at_fermi_levels": "above 2.48 eV and below 4.44 eV", "formation_energy_in_r2scan_ev": 8.97, "bonds_of_the_added_Te": "O at 1.98, O at 1.99, O at 2.00, O at 2.15, O at 2.23, O at 2.48 Å", "other_minima": [{"uncorrected_energy_over_this_in_hse06_ev": 0.15, "unpaired_electrons": 0}], "unpaired_electrons_tried_in_either_method": [0, 2], "starts": {"HSE06": 2, "r²SCAN": 20}, "largest_force_ev_per_angstrom": 0.021, "relaxed_positions_of_atoms_that_moved_over_0.15_angstrom": {"O49": [9.72, 6.63, 1.6], "O52": [7.77, 0.78, 11.45], "O59": [8.7, 9.83, -0.33], "O106": [8.62, 6.79, 10.08], "Te108": [10.62, 8.0, 0.2]}}, {"charge": "−1", "unpaired_electrons": 1, "carriers": "on or beside the defect", "lowest_of_the_charges_tried_at_fermi_levels": "above 4.44 eV", "formation_energy_in_r2scan_ev": 12.47, "correction_included_in_hse06_ev": 0.1, "bonds_of_the_added_Te": "O at 1.98, O at 2.02, O at 2.11, O at 2.22, O at 2.31, Hf at 3.12 Å", "atoms_with_most_spin": [{"atom": "Te108", "spin": 0.35}, {"atom": "Hf21", "spin": 0.19, "from_the_added_atom_angstrom": 3.1, "bonds": "O at 1.96, O at 2.01, O at 2.09, O at 2.09, O at 2.27, Te at 3.12 Å"}, {"atom": "O66", "spin": 0.13, "from_the_added_atom_angstrom": 2.1, "bonds": "Hf at 2.02, Te at 2.11, Hf at 2.18 Å"}], "unpaired_electrons_tried_in_either_method": [1], "starts": {"HSE06": 1, "r²SCAN": 19}, "largest_force_ev_per_angstrom": 0.029, "relaxed_positions_of_atoms_that_moved_over_0.15_angstrom": {"Hf3": [10.52, 9.33, 6.91], "Hf7": [2.12, 9.3, 1.62], "Hf9": [0.8, 10.95, 4.07], "Hf21": [9.75, 8.19, 3.52], "Hf23": [1.11, -0.14, 10.38], "Hf29": [8.12, 5.3, 0.47], "O37": [9.98, 0.42, 3.44], "O45": [9.42, 11.02, 6.37], "O47": [9.05, 3.57, 1.05], "O49": [10.16, 5.76, 1.08], "O52": [7.71, 0.74, 11.41], "O53": [2.47, 9.87, 3.62], "O59": [8.71, 9.8, -0.27], "O63": [10.63, 9.27, 4.89], "O85": [0.81, 9.44, -0.02], "O101": [11.11, 9.64, 2.44], "O102": [6.23, 4.48, -0.27], "O106": [8.62, 6.8, 10.29], "Te108": [10.48, 7.68, 0.54]}}]}